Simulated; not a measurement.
{"material": "amorphous Ta₀.₈Si₀.₂O₂.₄ on 4H-SiC", "family": "amorphous insulators on GaN and silicon carbide", "design": {"channel": "4H-SiC", "host": "Ta", "guest": "Si", "share": 0.2, "nitrogen": 0}, "what": "one periodic stack of amorphous Ta₀.₈Si₀.₂O₂.₄ and 4H-SiC(0001), with two interfaces", "formula": "Ta24C120H24O84Si126", "method": "Quenched from the melt with the learned potential PET-MAD, and partly relaxed in r²SCAN with the channel's inner planes held. The barriers use this stack's line-up, HSE06 edges for the channel, and dielectric-dependent PBE0 edges for the vibrating glass. The channel is two mirrored halves, whose backs are capped with hydrogen and face each other across a gap.", "check_against_measurements": {"summary": "Barriers for holes were compared with 18 photoemission values from three groups, mostly of simple oxides on GaN. A change of insulator within one group's values was 0.63 eV off, against 1.03 eV for predicting no change, but among the metal oxides alone it was hardly better than predicting no change. Barriers for electrons failed the same check (1.6 eV off, no better than no change), and oxynitrides, the interface's own dipole and the other properties are unchecked.", "properties": {"barrier for holes": {"bar": "missed, with an error in a change of 0.63 eV, where 0.5 was allowed and predicting no change gives 1.03", "least_change_taken_as_resolved": "0.65 eV"}}, "failed": {"barrier for electrons": "an error in a change of 1.63 eV, against a bar of 0.50 and 1.60 for predicting no change"}}, "known_limit": "Against 12 measured cases on GaN and SiC, ten of this method's conduction edges were within about 0.8 eV, as often high as low. MgO's was about 3 eV too low, and that of an oxide of Al and Ti 1.5 eV too high. So a change in the barrier for electrons between insulators was no better than predicting none.", "caveats": ["By our own rule, a cell is partly crystallised if its cations' strongest Bragg peak is over half a perfect crystal's. Glassy ones have 0.15 to 0.4 of it, and some lie between.", "The hybrid's gaps of these glasses can miss those of real films by about 2 eV either way. Silica's is 9.9 eV against a measured 8.9 (Afanas'ev and Stesmans, 2000), and MgO's barriers on GaN are 2.3 eV for holes and 0.1 for electrons, against a measured 1.2 and 2.8 (Supardan and colleagues, 2019)."], "quench_ps": 13.8, "partly_crystallised": false, "strongest_bragg_peak_of_the_cations": 0.287, "barriers_ev": {"electrons": 0.465, "holes": 2.452}, "r2scan_gap_at_one_k_point_ev": 2.199, "largest_force_left_ev_angstrom": 0.069, "structure_from_learned_potential": {"lattice_angstrom": [[9.228, 5.328, 0.0], [-9.228, 5.328, 0.0], [0.0, 0.0, 46.131]], "sites_fractional": [["Si", 0.9937, 0.4984, 0.593], ["Si", 0.1618, 0.8354, 0.5944], ["Si", 0.0001, 0.002, 0.5919], ["Si", 0.1683, 0.3355, 0.5927], ["Si", 0.3303, 0.6661, 0.5934], ["Si", 0.33, 0.1648, 0.5949], ["Si", 0.4956, 0.5012, 0.5938], ["Si", 0.6703, 0.8319, 0.5952], ["Si", 0.4995, 0.0056, 0.5949], ["Si", 0.661, 0.3343, 0.5938], ["Si", 0.8316, 0.6642, 0.5923], ["Si", 0.8347, 0.1688, 0.5965], ["C", 0.1634, 0.6676, 0.5812], ["C", 0.3315, 0.0001, 0.5804], ["C", 0.1678, 0.1688, 0.5797], ["C", 0.3327, 0.5022, 0.5788], ["C", 0.5014, 0.8358, 0.5827], ["C", 0.4948, 0.333, 0.5809], ["C", 0.6642, 0.6649, 0.5803], ["C", 0.8313, 0.0019, 0.5811], ["C", 0.6685, 0.1697, 0.5814], ["C", 0.8284, 0.4976, 0.5791], ["C", 0.9962, 0.8325, 0.5793], ["C", 0.999, 0.3329, 0.581], ["Si", 0.1661, 0.667, 0.5397], ["Si", 0.333, 0.0001, 0.5397], ["Si", 0.1675, 0.1673, 0.5392], ["Si", 0.3334, 0.5003, 0.5388], ["Si", 0.5005, 0.834, 0.5403], ["Si", 0.4987, 0.3331, 0.5397], ["Si", 0.6659, 0.6663, 0.5394], ["Si", 0.8324, 0.0005, 0.5398], ["Si", 0.6675, 0.1673, 0.54], ["Si", 0.8321, 0.4993, 0.5389], ["Si", 0.9994, 0.833, 0.539], ["Si", 0.9993, 0.3327, 0.5397], ["C", 0.1667, 0.5, 0.5259], ["C", 0.3333, 0.8333, 0.5259], ["C", 0.1667, 1.0, 0.5259], ["C", 0.3333, 0.3333, 0.5259], ["C", 0.5, 0.6667, 0.5259], ["C", 0.5, 0.1667, 0.5259], ["C", 0.6667, 0.5, 0.5259], ["C", 0.8333, 0.8333, 0.5259], ["C", 0.6667, 1.0, 0.5259], ["C", 0.8333, 0.3333, 0.5259], ["C", 0.0, 0.6667, 0.5259], ["C", 0.0, 0.1667, 0.5259], ["Si", 0.1667, 0.5, 0.4849], ["Si", 0.3333, 0.8333, 0.4849], ["Si", 0.1667, 1.0, 0.4849], ["Si", 0.3333, 0.3333, 0.4849], ["Si", 0.5, 0.6667, 0.4849], ["Si", 0.5, 0.1667, 0.4849], ["Si", 0.6667, 0.5, 0.4849], ["Si", 0.8333, 0.8333, 0.4849], ["Si", 0.6667, 1.0, 0.4849], ["Si", 0.8333, 0.3333, 0.4849], ["Si", 0.0, 0.6667, 0.4849], ["Si", 0.0, 0.1667, 0.4849], ["C", 0.1667, 0.6667, 0.4712], ["C", 0.3333, 0.0, 0.4712], ["C", 0.1667, 0.1667, 0.4712], ["C", 0.3333, 0.5, 0.4712], ["C", 0.5, 0.8333, 0.4712], ["C", 0.5, 0.3333, 0.4712], ["C", 0.6667, 0.6667, 0.4712], ["C", 0.8333, 0.0, 0.4712], ["C", 0.6667, 0.1667, 0.4712], ["C", 0.8333, 0.5, 0.4712], ["C", 0.0, 0.8333, 0.4712], ["C", 0.0, 0.3333, 0.4712], ["Si", 0.1667, 0.6667, 0.4303], ["Si", 0.3333, 0.0, 0.4303], ["Si", 0.1667, 0.1667, 0.4303], ["Si", 0.3333, 0.5, 0.4303], ["Si", 0.5, 0.8333, 0.4303], ["Si", 0.5, 0.3333, 0.4303], ["Si", 0.6667, 0.6667, 0.4303], ["Si", 0.8333, 0.0, 0.4303], ["Si", 0.6667, 0.1667, 0.4303], ["Si", 0.8333, 0.5, 0.4303], ["Si", 0.0, 0.8333, 0.4303], ["Si", 0.0, 0.3333, 0.4303], ["C", 1.0, 0.5, 0.4168], ["C", 0.1667, 0.8333, 0.4168], ["C", 0.0, 0.0, 0.4168], ["C", 0.1667, 0.3333, 0.4168], ["C", 0.3333, 0.6667, 0.4168], ["C", 0.3333, 0.1667, 0.4168], ["C", 0.5, 0.5, 0.4168], ["C", 0.6667, 0.8333, 0.4168], ["C", 0.5, 1.0, 0.4168], ["C", 0.6667, 0.3333, 0.4168], ["C", 0.8333, 0.6667, 0.4168], ["C", 0.8333, 0.1667, 0.4168], ["Si", 1.0, 0.5, 0.3757], ["Si", 0.1667, 0.8333, 0.3757], ["Si", 0.0, 0.0, 0.3757], ["Si", 0.1667, 0.3333, 0.3757], ["Si", 0.3333, 0.6667, 0.3757], ["Si", 0.3333, 0.1667, 0.3757], ["Si", 0.5, 0.5, 0.3757], ["Si", 0.6667, 0.8333, 0.3757], ["Si", 0.5, 1.0, 0.3757], ["Si", 0.6667, 0.3333, 0.3757], ["Si", 0.8333, 0.6667, 0.3757], ["Si", 0.8333, 0.1667, 0.3757], ["C", 0.1667, 0.6667, 0.3621], ["C", 0.3333, 0.0, 0.3621], ["C", 0.1667, 0.1667, 0.3621], ["C", 0.3333, 0.5, 0.3621], ["C", 0.5, 0.8333, 0.3621], ["C", 0.5, 0.3333, 0.3621], ["C", 0.6667, 0.6667, 0.3621], ["C", 0.8333, 0.0, 0.3621], ["C", 0.6667, 0.1667, 0.3621], ["C", 0.8333, 0.5, 0.3621], ["C", 0.0, 0.8333, 0.3621], ["C", 0.0, 0.3333, 0.3621], ["H", 0.1667, 0.6667, 0.3389], ["H", 0.3333, 0.0, 0.3389], ["H", 0.1667, 0.1667, 0.3389], ["H", 0.3333, 0.5, 0.3389], ["H", 0.5, 0.8333, 0.3389], ["H", 0.5, 0.3333, 0.3389], ["H", 0.6667, 0.6667, 0.3389], ["H", 0.8333, 0.0, 0.3389], ["H", 0.6667, 0.1667, 0.3389], ["H", 0.8333, 0.5, 0.3389], ["H", 0.0, 0.8333, 0.3389], ["H", 0.0, 0.3333, 0.3389], ["Si", 0.9964, 0.5021, 0.0009], ["Si", 0.1699, 0.8376, 0.0004], ["Si", 0.0011, 0.0001, 0.9993], ["Si", 0.1684, 0.3344, 0.0001], ["Si", 0.3218, 0.6649, 0.9969], ["Si", 0.3359, 0.1714, 0.0019], ["Si", 0.501, 0.5045, 0.0016], ["Si", 0.6762, 0.8359, 0.9953], ["Si", 0.5012, 0.0042, 0.9998], ["Si", 0.665, 0.3353, 0.0016], ["Si", 0.8327, 0.6671, 0.0005], ["Si", 0.8313, 0.1737, 0.9986], ["C", 0.163, 0.6685, 0.0139], ["C", 0.3347, 0.0036, 0.014], ["C", 0.1665, 0.1675, 0.0139], ["C", 0.3317, 0.5037, 0.0133], ["C", 0.5001, 0.8321, 0.0096], ["C", 0.5005, 0.3371, 0.0151], ["C", 0.6675, 0.6701, 0.0134], ["C", 0.8346, 0.0054, 0.0117], ["C", 0.6657, 0.1683, 0.0143], ["C", 0.8317, 0.5007, 0.0146], ["C", 0.0011, 0.8344, 0.0138], ["C", 0.0016, 0.3363, 0.0127], ["Si", 0.1661, 0.6669, 0.0545], ["Si", 0.3335, 0.0006, 0.0548], ["Si", 0.1662, 0.1665, 0.0547], ["Si", 0.3329, 0.5013, 0.0543], ["Si", 0.5004, 0.8325, 0.0527], ["Si", 0.5002, 0.334, 0.0553], ["Si", 0.6668, 0.6679, 0.0543], ["Si", 0.833, 0.0008, 0.0534], ["Si", 0.6665, 0.1664, 0.0547], ["Si", 0.8332, 0.5005, 0.055], ["Si", 0.0003, 0.8334, 0.0545], ["Si", 0.0004, 0.3335, 0.0542], ["C", 0.1667, 0.5, 0.0681], ["C", 0.3333, 0.8333, 0.0681], ["C", 0.1667, 1.0, 0.0681], ["C", 0.3333, 0.3333, 0.0681], ["C", 0.5, 0.6667, 0.0681], ["C", 0.5, 0.1667, 0.0681], ["C", 0.6667, 0.5, 0.0681], ["C", 0.8333, 0.8333, 0.0681], ["C", 0.6667, 1.0, 0.0681], ["C", 0.8333, 0.3333, 0.0681], ["C", 0.0, 0.6667, 0.0681], ["C", 0.0, 0.1667, 0.0681], ["Si", 0.1667, 0.5, 0.1092], ["Si", 0.3333, 0.8333, 0.1092], ["Si", 0.1667, 1.0, 0.1092], ["Si", 0.3333, 0.3333, 0.1092], ["Si", 0.5, 0.6667, 0.1092], ["Si", 0.5, 0.1667, 0.1092], ["Si", 0.6667, 0.5, 0.1092], ["Si", 0.8333, 0.8333, 0.1092], ["Si", 0.6667, 1.0, 0.1092], ["Si", 0.8333, 0.3333, 0.1092], ["Si", 0.0, 0.6667, 0.1092], ["Si", 0.0, 0.1667, 0.1092], ["C", 0.1667, 0.6667, 0.1228], ["C", 0.3333, 0.0, 0.1228], ["C", 0.1667, 0.1667, 0.1228], ["C", 0.3333, 0.5, 0.1228], ["C", 0.5, 0.8333, 0.1228], ["C", 0.5, 0.3333, 0.1228], ["C", 0.6667, 0.6667, 0.1228], ["C", 0.8333, 0.0, 0.1228], ["C", 0.6667, 0.1667, 0.1228], ["C", 0.8333, 0.5, 0.1228], ["C", 0.0, 0.8333, 0.1228], ["C", 0.0, 0.3333, 0.1228], ["Si", 0.1667, 0.6667, 0.1638], ["Si", 0.3333, 0.0, 0.1638], ["Si", 0.1667, 0.1667, 0.1638], ["Si", 0.3333, 0.5, 0.1638], ["Si", 0.5, 0.8333, 0.1638], ["Si", 0.5, 0.3333, 0.1638], ["Si", 0.6667, 0.6667, 0.1638], ["Si", 0.8333, 0.0, 0.1638], ["Si", 0.6667, 0.1667, 0.1638], ["Si", 0.8333, 0.5, 0.1638], ["Si", 0.0, 0.8333, 0.1638], ["Si", 0.0, 0.3333, 0.1638], ["C", 1.0, 0.5, 0.1773], ["C", 0.1667, 0.8333, 0.1773], ["C", 0.0, 0.0, 0.1773], ["C", 0.1667, 0.3333, 0.1773], ["C", 0.3333, 0.6667, 0.1773], ["C", 0.3333, 0.1667, 0.1773], ["C", 0.5, 0.5, 0.1773], ["C", 0.6667, 0.8333, 0.1773], ["C", 0.5, 1.0, 0.1773], ["C", 0.6667, 0.3333, 0.1773], ["C", 0.8333, 0.6667, 0.1773], ["C", 0.8333, 0.1667, 0.1773], ["Si", 1.0, 0.5, 0.2183], ["Si", 0.1667, 0.8333, 0.2183], ["Si", 0.0, 0.0, 0.2183], ["Si", 0.1667, 0.3333, 0.2183], ["Si", 0.3333, 0.6667, 0.2183], ["Si", 0.3333, 0.1667, 0.2183], ["Si", 0.5, 0.5, 0.2183], ["Si", 0.6667, 0.8333, 0.2183], ["Si", 0.5, 1.0, 0.2183], ["Si", 0.6667, 0.3333, 0.2183], ["Si", 0.8333, 0.6667, 0.2183], ["Si", 0.8333, 0.1667, 0.2183], ["C", 0.1667, 0.6667, 0.232], ["C", 0.3333, 0.0, 0.232], ["C", 0.1667, 0.1667, 0.232], ["C", 0.3333, 0.5, 0.232], ["C", 0.5, 0.8333, 0.232], ["C", 0.5, 0.3333, 0.232], ["C", 0.6667, 0.6667, 0.232], ["C", 0.8333, 0.0, 0.232], ["C", 0.6667, 0.1667, 0.232], ["C", 0.8333, 0.5, 0.232], ["C", 0.0, 0.8333, 0.232], ["C", 0.0, 0.3333, 0.232], ["H", 0.1667, 0.6667, 0.2552], ["H", 0.3333, 0.0, 0.2552], ["H", 0.1667, 0.1667, 0.2552], ["H", 0.3333, 0.5, 0.2552], ["H", 0.5, 0.8333, 0.2552], ["H", 0.5, 0.3333, 0.2552], ["H", 0.6667, 0.6667, 0.2552], ["H", 0.8333, 0.0, 0.2552], ["H", 0.6667, 0.1667, 0.2552], ["H", 0.8333, 0.5, 0.2552], ["H", 0.0, 0.8333, 0.2552], ["H", 0.0, 0.3333, 0.2552], ["O", 0.9904, 0.001, 0.9084], ["Ta", 0.7733, 0.2957, 0.8326], ["Ta", 0.383, 0.9231, 0.7114], ["O", 0.1923, 0.3289, 0.9644], ["O", 0.2611, 0.0704, 0.9167], ["O", 0.3032, 0.0036, 0.6739], ["Ta", 0.0258, 0.3785, 0.8906], ["O", 0.953, 0.8425, 0.6725], ["O", 0.1901, 0.3542, 0.628], ["O", 0.8553, 0.1801, 0.8172], ["O", 0.1808, 0.5407, 0.9088], ["O", 0.2824, 0.8011, 0.7448], ["O", 0.9612, 0.4018, 0.8548], ["Si", 0.3262, 0.4996, 0.6422], ["O", 0.6472, 0.7222, 0.7468], ["O", 0.8256, 0.6469, 0.6279], ["O", 0.646, 0.341, 0.6296], ["O", 0.7481, 0.7587, 0.9051], ["Ta", 0.8846, 0.8272, 0.9374], ["O", 0.1963, 0.8465, 0.9648], ["O", 0.6562, 0.35, 0.9107], ["Ta", 0.8793, 0.5971, 0.8045], ["O", 0.7822, 0.4843, 0.8367], ["Si", 0.3431, 0.3402, 0.9537], ["O", 0.3628, 0.3565, 0.919], ["O", 0.207, 0.2284, 0.7301], ["O", 0.3325, 0.0552, 0.7265], ["O", 0.0125, 0.7582, 0.925], ["O", 0.8219, 0.0829, 0.6895], ["Ta", 0.4211, 0.7851, 0.8245], ["O", 0.1168, 0.0047, 0.8553], ["O", 0.8605, 0.2376, 0.9105], ["Ta", 0.7969, 0.9941, 0.8065], ["O", 0.451, 0.453, 0.7443], ["O", 0.5065, 0.0591, 0.9064], ["O", 0.4489, 0.6577, 0.7937], ["O", 0.1478, 0.849, 0.6289], ["O", 0.8687, 0.404, 0.7933], ["O", 0.4762, 0.2841, 0.6903], ["Si", 0.1884, 0.7791, 0.7728], ["O", 0.0166, 0.0134, 0.6264], ["O", 0.1287, 0.5236, 0.7293], ["Si", 0.8541, 0.212, 0.6671], ["O", 0.6698, 0.7885, 0.691], ["O", 0.1603, 0.912, 0.7776], ["O", 0.4174, 0.9143, 0.854], ["O", 0.5836, 0.5452, 0.8715], ["O", 0.5928, 0.9353, 0.8116], ["O", 0.6708, 0.3423, 0.9664], ["Ta", 0.497, 0.1593, 0.6603], ["O", 0.9621, 0.4877, 0.6276], ["O", 0.6949, 0.8185, 0.6301], ["Ta", 0.0236, 0.1647, 0.7113], ["Ta", 0.1335, 0.9912, 0.6556], ["O", 0.4557, 0.6794, 0.8526], ["O", 0.8447, 0.1721, 0.6324], ["O", 0.9942, 0.0273, 0.8016], ["O", 0.0165, 0.329, 0.6807], ["O", 0.4942, 0.0217, 0.9647], ["O", 0.9598, 0.2526, 0.7416], ["O", 0.9219, 0.9779, 0.7249], ["O", 0.121, 0.2723, 0.8811], ["O", 0.4838, 0.484, 0.9661], ["Ta", 0.8029, 0.3419, 0.9379], ["O", 0.2814, 0.7506, 0.6882], ["O", 0.3128, 0.1403, 0.8102], ["O", 0.5452, 0.0607, 0.6867], ["Ta", 0.1261, 0.9782, 0.8141], ["Ta", 0.7592, 0.7454, 0.6619], ["O", 0.9419, 0.4991, 0.9135], ["O", 0.0065, 0.9835, 0.9644], ["Si", 0.4715, 0.2558, 0.7979], ["Ta", 0.7085, 0.8931, 0.7283], ["O", 0.6251, 0.9122, 0.8837], ["O", 0.0256, 0.6332, 0.7703], ["Ta", 0.1524, 0.5502, 0.6906], ["O", 0.4924, 0.4158, 0.8029], ["O", 0.5475, 0.9186, 0.7279], ["Ta", 0.3962, 0.2588, 0.7285], ["O", 0.4872, 0.2434, 0.7632], ["O", 0.6704, 0.1602, 0.8617], ["O", 0.2847, 0.811, 0.9152], ["O", 0.0115, 0.7672, 0.8225], ["O", 0.7565, 0.2927, 0.6702], ["O", 0.3231, 0.6413, 0.6287], ["O", 0.3855, 0.2333, 0.8704], ["Ta", 0.1225, 0.6538, 0.9346], ["O", 0.5934, 0.2305, 0.8128], ["O", 0.9897, 0.5717, 0.6801], ["Ta", 0.5417, 0.572, 0.7761], ["Ta", 0.9473, 0.4173, 0.7533], ["O", 0.7622, 0.8452, 0.8379], ["Ta", 0.8263, 0.4895, 0.6558], ["Ta", 0.5132, 0.3772, 0.8932], ["O", 0.8339, 0.6708, 0.9656], ["Ta", 0.3552, 0.9845, 0.9347], ["O", 0.4763, 0.5084, 0.6299], ["O", 0.7665, 0.985, 0.7676], ["O", 0.327, 0.1558, 0.6309], ["O", 0.2568, 0.7552, 0.8026], ["O", 0.1188, 0.1313, 0.6785], ["O", 0.747, 0.6335, 0.7871], ["Si", 0.5498, 0.0094, 0.877], ["O", 0.8106, 0.4071, 0.7318], ["O", 0.2712, 0.6461, 0.9629], ["O", 0.9774, 0.4998, 0.9647], ["O", 0.7145, 0.5587, 0.6754], ["Ta", 0.6491, 0.7559, 0.871], ["O", 0.2999, 0.5062, 0.6762], ["O", 0.8252, 0.2082, 0.9643], ["Ta", 0.1566, 0.1152, 0.8887], ["O", 0.7159, 0.8356, 0.9613], ["O", 0.5061, 0.0375, 0.6295], ["O", 0.3462, 0.1939, 0.9658]]}, "structure_after_r2scan": {"lattice_angstrom": [[9.228, 5.328, 0.0], [-9.228, 5.328, 0.0], [0.0, 0.0, 46.131]], "sites_fractional": [["Si", 0.995, 0.4971, 0.5929], ["Si", 0.1628, 0.8332, 0.5939], ["Si", 0.0009, 0.0008, 0.5919], ["Si", 0.169, 0.3337, 0.5926], ["Si", 0.3306, 0.664, 0.5936], ["Si", 0.3312, 0.1633, 0.5946], ["Si", 0.4972, 0.4999, 0.5935], ["Si", 0.6714, 0.8302, 0.5953], ["Si", 0.5006, 0.0027, 0.5945], ["Si", 0.6622, 0.3322, 0.5939], ["Si", 0.8326, 0.6626, 0.5922], ["Si", 0.8357, 0.1671, 0.596], ["C", 0.1644, 0.666, 0.5811], ["C", 0.3325, 0.9984, 0.5804], ["C", 0.1683, 0.1672, 0.5797], ["C", 0.3335, 0.5007, 0.5788], ["C", 0.5018, 0.8333, 0.5828], ["C", 0.4964, 0.3319, 0.581], ["C", 0.6655, 0.6637, 0.5802], ["C", 0.8322, 0.0004, 0.5811], ["C", 0.6692, 0.168, 0.5813], ["C", 0.8294, 0.4962, 0.5792], ["C", 0.9969, 0.8315, 0.5794], ["C", 0.0001, 0.3319, 0.5809], ["Si", 0.1663, 0.6666, 0.5397], ["Si", 0.3331, 0.9998, 0.5396], ["Si", 0.1676, 0.167, 0.5392], ["Si", 0.3335, 0.5001, 0.5388], ["Si", 0.5006, 0.8334, 0.5403], ["Si", 0.499, 0.3329, 0.5397], ["Si", 0.6662, 0.6661, 0.5394], ["Si", 0.8326, 0.0002, 0.5398], ["Si", 0.6677, 0.1672, 0.54], ["Si", 0.8322, 0.4989, 0.5389], ["Si", 0.9994, 0.8328, 0.539], ["Si", 0.9996, 0.3326, 0.5396], ["C", 0.1667, 0.5, 0.5259], ["C", 0.3333, 0.8333, 0.5259], ["C", 0.1667, 1.0, 0.5259], ["C", 0.3333, 0.3333, 0.5259], ["C", 0.5, 0.6667, 0.5259], ["C", 0.5, 0.1667, 0.5259], ["C", 0.6667, 0.5, 0.5259], ["C", 0.8333, 0.8333, 0.5259], ["C", 0.6667, 1.0, 0.5259], ["C", 0.8333, 0.3333, 0.5259], ["C", 0.0, 0.6667, 0.5259], ["C", 0.0, 0.1667, 0.5259], ["Si", 0.1667, 0.5, 0.4849], ["Si", 0.3333, 0.8333, 0.4849], ["Si", 0.1667, 1.0, 0.4849], ["Si", 0.3333, 0.3333, 0.4849], ["Si", 0.5, 0.6667, 0.4849], ["Si", 0.5, 0.1667, 0.4849], ["Si", 0.6667, 0.5, 0.4849], ["Si", 0.8333, 0.8333, 0.4849], ["Si", 0.6667, 1.0, 0.4849], ["Si", 0.8333, 0.3333, 0.4849], ["Si", 0.0, 0.6667, 0.4849], ["Si", 0.0, 0.1667, 0.4849], ["C", 0.1667, 0.6667, 0.4712], ["C", 0.3333, 0.0, 0.4712], ["C", 0.1667, 0.1667, 0.4712], ["C", 0.3333, 0.5, 0.4712], ["C", 0.5, 0.8333, 0.4712], ["C", 0.5, 0.3333, 0.4712], ["C", 0.6667, 0.6667, 0.4712], ["C", 0.8333, 0.0, 0.4712], ["C", 0.6667, 0.1667, 0.4712], ["C", 0.8333, 0.5, 0.4712], ["C", 0.0, 0.8333, 0.4712], ["C", 0.0, 0.3333, 0.4712], ["Si", 0.1667, 0.6667, 0.4303], ["Si", 0.3333, 0.0, 0.4303], ["Si", 0.1667, 0.1667, 0.4303], ["Si", 0.3333, 0.5, 0.4303], ["Si", 0.5, 0.8333, 0.4303], ["Si", 0.5, 0.3333, 0.4303], ["Si", 0.6667, 0.6667, 0.4303], ["Si", 0.8333, 0.0, 0.4303], ["Si", 0.6667, 0.1667, 0.4303], ["Si", 0.8333, 0.5, 0.4303], ["Si", 0.0, 0.8333, 0.4303], ["Si", 0.0, 0.3333, 0.4303], ["C", 1.0, 0.5, 0.4168], ["C", 0.1667, 0.8333, 0.4168], ["C", 0.0, 0.0, 0.4168], ["C", 0.1667, 0.3333, 0.4168], ["C", 0.3333, 0.6667, 0.4168], ["C", 0.3333, 0.1667, 0.4168], ["C", 0.5, 0.5, 0.4168], ["C", 0.6667, 0.8333, 0.4168], ["C", 0.5, 1.0, 0.4168], ["C", 0.6667, 0.3333, 0.4168], ["C", 0.8333, 0.6667, 0.4168], ["C", 0.8333, 0.1667, 0.4168], ["Si", 1.0, 0.5, 0.3757], ["Si", 0.1667, 0.8333, 0.3757], ["Si", 0.0, 0.0, 0.3757], ["Si", 0.1667, 0.3333, 0.3757], ["Si", 0.3333, 0.6667, 0.3757], ["Si", 0.3333, 0.1667, 0.3757], ["Si", 0.5, 0.5, 0.3757], ["Si", 0.6667, 0.8333, 0.3757], ["Si", 0.5, 1.0, 0.3757], ["Si", 0.6667, 0.3333, 0.3757], ["Si", 0.8333, 0.6667, 0.3757], ["Si", 0.8333, 0.1667, 0.3757], ["C", 0.1667, 0.6667, 0.3621], ["C", 0.3333, 0.0, 0.3621], ["C", 0.1667, 0.1667, 0.3621], ["C", 0.3333, 0.5, 0.3621], ["C", 0.5, 0.8333, 0.3621], ["C", 0.5, 0.3333, 0.3621], ["C", 0.6667, 0.6667, 0.3621], ["C", 0.8333, 0.0, 0.3621], ["C", 0.6667, 0.1667, 0.3621], ["C", 0.8333, 0.5, 0.3621], ["C", 0.0, 0.8333, 0.3621], ["C", 0.0, 0.3333, 0.3621], ["H", 0.1667, 0.6667, 0.3389], ["H", 0.3333, 0.0, 0.3389], ["H", 0.1667, 0.1667, 0.3389], ["H", 0.3333, 0.5, 0.3389], ["H", 0.5, 0.8333, 0.3389], ["H", 0.5, 0.3333, 0.3389], ["H", 0.6667, 0.6667, 0.3389], ["H", 0.8333, 0.0, 0.3389], ["H", 0.6667, 0.1667, 0.3389], ["H", 0.8333, 0.5, 0.3389], ["H", 0.0, 0.8333, 0.3389], ["H", 0.0, 0.3333, 0.3389], ["Si", 0.9966, 0.4993, 0.0015], ["Si", 0.1712, 0.8354, 0.0004], ["Si", 0.0023, 0.9981, 0.9997], ["Si", 0.1695, 0.333, 0.0002], ["Si", 0.3222, 0.6618, 0.9974], ["Si", 0.3365, 0.1707, 0.002], ["Si", 0.5018, 0.5031, 0.002], ["Si", 0.6768, 0.8334, 0.9961], ["Si", 0.5019, 0.0024, 0.9999], ["Si", 0.6662, 0.3338, 0.002], ["Si", 0.8331, 0.6644, 0.0015], ["Si", 0.8322, 0.1705, 0.9996], ["C", 0.1635, 0.6666, 0.0141], ["C", 0.3355, 0.0026, 0.0138], ["C", 0.1665, 0.1657, 0.0139], ["C", 0.3325, 0.5021, 0.0136], ["C", 0.5007, 0.8305, 0.0096], ["C", 0.5017, 0.3359, 0.0152], ["C", 0.668, 0.6682, 0.0139], ["C", 0.8355, 0.0032, 0.012], ["C", 0.666, 0.1662, 0.0144], ["C", 0.8324, 0.4989, 0.015], ["C", 0.0023, 0.8326, 0.0139], ["C", 0.0025, 0.3342, 0.013], ["Si", 0.1659, 0.6665, 0.0547], ["Si", 0.3335, 0.0005, 0.0547], ["Si", 0.1661, 0.1662, 0.0547], ["Si", 0.3329, 0.5009, 0.0544], ["Si", 0.5004, 0.832, 0.0529], ["Si", 0.5005, 0.3337, 0.0553], ["Si", 0.6666, 0.6673, 0.0545], ["Si", 0.8332, 0.0004, 0.0536], ["Si", 0.6663, 0.1661, 0.0548], ["Si", 0.8332, 0.5, 0.0552], ["Si", 0.0007, 0.8331, 0.0546], ["Si", 0.0008, 0.3332, 0.0544], ["C", 0.1667, 0.5, 0.0681], ["C", 0.3333, 0.8333, 0.0681], ["C", 0.1667, 1.0, 0.0681], ["C", 0.3333, 0.3333, 0.0681], ["C", 0.5, 0.6667, 0.0681], ["C", 0.5, 0.1667, 0.0681], ["C", 0.6667, 0.5, 0.0681], ["C", 0.8333, 0.8333, 0.0681], ["C", 0.6667, 1.0, 0.0681], ["C", 0.8333, 0.3333, 0.0681], ["C", 0.0, 0.6667, 0.0681], ["C", 0.0, 0.1667, 0.0681], ["Si", 0.1667, 0.5, 0.1092], ["Si", 0.3333, 0.8333, 0.1092], ["Si", 0.1667, 1.0, 0.1092], ["Si", 0.3333, 0.3333, 0.1092], ["Si", 0.5, 0.6667, 0.1092], ["Si", 0.5, 0.1667, 0.1092], ["Si", 0.6667, 0.5, 0.1092], ["Si", 0.8333, 0.8333, 0.1092], ["Si", 0.6667, 1.0, 0.1092], ["Si", 0.8333, 0.3333, 0.1092], ["Si", 0.0, 0.6667, 0.1092], ["Si", 0.0, 0.1667, 0.1092], ["C", 0.1667, 0.6667, 0.1228], ["C", 0.3333, 0.0, 0.1228], ["C", 0.1667, 0.1667, 0.1228], ["C", 0.3333, 0.5, 0.1228], ["C", 0.5, 0.8333, 0.1228], ["C", 0.5, 0.3333, 0.1228], ["C", 0.6667, 0.6667, 0.1228], ["C", 0.8333, 0.0, 0.1228], ["C", 0.6667, 0.1667, 0.1228], ["C", 0.8333, 0.5, 0.1228], ["C", 0.0, 0.8333, 0.1228], ["C", 0.0, 0.3333, 0.1228], ["Si", 0.1667, 0.6667, 0.1638], ["Si", 0.3333, 0.0, 0.1638], ["Si", 0.1667, 0.1667, 0.1638], ["Si", 0.3333, 0.5, 0.1638], ["Si", 0.5, 0.8333, 0.1638], ["Si", 0.5, 0.3333, 0.1638], ["Si", 0.6667, 0.6667, 0.1638], ["Si", 0.8333, 0.0, 0.1638], ["Si", 0.6667, 0.1667, 0.1638], ["Si", 0.8333, 0.5, 0.1638], ["Si", 0.0, 0.8333, 0.1638], ["Si", 0.0, 0.3333, 0.1638], ["C", 1.0, 0.5, 0.1773], ["C", 0.1667, 0.8333, 0.1773], ["C", 0.0, 0.0, 0.1773], ["C", 0.1667, 0.3333, 0.1773], ["C", 0.3333, 0.6667, 0.1773], ["C", 0.3333, 0.1667, 0.1773], ["C", 0.5, 0.5, 0.1773], ["C", 0.6667, 0.8333, 0.1773], ["C", 0.5, 1.0, 0.1773], ["C", 0.6667, 0.3333, 0.1773], ["C", 0.8333, 0.6667, 0.1773], ["C", 0.8333, 0.1667, 0.1773], ["Si", 1.0, 0.5, 0.2183], ["Si", 0.1667, 0.8333, 0.2183], ["Si", 0.0, 0.0, 0.2183], ["Si", 0.1667, 0.3333, 0.2183], ["Si", 0.3333, 0.6667, 0.2183], ["Si", 0.3333, 0.1667, 0.2183], ["Si", 0.5, 0.5, 0.2183], ["Si", 0.6667, 0.8333, 0.2183], ["Si", 0.5, 1.0, 0.2183], ["Si", 0.6667, 0.3333, 0.2183], ["Si", 0.8333, 0.6667, 0.2183], ["Si", 0.8333, 0.1667, 0.2183], ["C", 0.1667, 0.6667, 0.232], ["C", 0.3333, 0.0, 0.232], ["C", 0.1667, 0.1667, 0.232], ["C", 0.3333, 0.5, 0.232], ["C", 0.5, 0.8333, 0.232], ["C", 0.5, 0.3333, 0.232], ["C", 0.6667, 0.6667, 0.232], ["C", 0.8333, 0.0, 0.232], ["C", 0.6667, 0.1667, 0.232], ["C", 0.8333, 0.5, 0.232], ["C", 0.0, 0.8333, 0.232], ["C", 0.0, 0.3333, 0.232], ["H", 0.1667, 0.6667, 0.2552], ["H", 0.3333, 0.0, 0.2552], ["H", 0.1667, 0.1667, 0.2552], ["H", 0.3333, 0.5, 0.2552], ["H", 0.5, 0.8333, 0.2552], ["H", 0.5, 0.3333, 0.2552], ["H", 0.6667, 0.6667, 0.2552], ["H", 0.8333, 0.0, 0.2552], ["H", 0.6667, 0.1667, 0.2552], ["H", 0.8333, 0.5, 0.2552], ["H", 0.0, 0.8333, 0.2552], ["H", 0.0, 0.3333, 0.2552], ["O", 0.9947, 0.984, 0.9085], ["Ta", 0.7857, 0.2781, 0.8318], ["Ta", 0.3946, 0.9137, 0.7123], ["O", 0.1951, 0.3297, 0.9644], ["O", 0.2704, 0.0636, 0.918], ["O", 0.3057, 0.9945, 0.6727], ["Ta", 0.0273, 0.362, 0.8917], ["O", 0.9565, 0.8396, 0.6724], ["O", 0.1925, 0.3505, 0.628], ["O", 0.8696, 0.1607, 0.8182], ["O", 0.1798, 0.5235, 0.9102], ["O", 0.3056, 0.7871, 0.746], ["O", 0.9662, 0.3846, 0.8554], ["Si", 0.3291, 0.4957, 0.6418], ["O", 0.6542, 0.7111, 0.7457], ["O", 0.8273, 0.6437, 0.628], ["O", 0.6498, 0.3357, 0.63], ["O", 0.7466, 0.7428, 0.9068], ["Ta", 0.8838, 0.8188, 0.9391], ["O", 0.2012, 0.8406, 0.9648], ["O", 0.6522, 0.327, 0.9115], ["Ta", 0.8968, 0.5858, 0.8045], ["O", 0.7909, 0.4656, 0.8353], ["Si", 0.3467, 0.3422, 0.9537], ["O", 0.3715, 0.3552, 0.9191], ["O", 0.2117, 0.2219, 0.7311], ["O", 0.3245, 0.0323, 0.7255], ["O", 0.0103, 0.7432, 0.9267], ["O", 0.8308, 0.0769, 0.6882], ["Ta", 0.4355, 0.7623, 0.8247], ["O", 0.1281, 0.9847, 0.8567], ["O", 0.8621, 0.2237, 0.9111], ["Ta", 0.814, 0.9754, 0.8072], ["O", 0.4715, 0.4357, 0.7443], ["O", 0.5096, 0.0353, 0.9054], ["O", 0.4707, 0.636, 0.7952], ["O", 0.1486, 0.8432, 0.6286], ["O", 0.8906, 0.3935, 0.7935], ["O", 0.4801, 0.2718, 0.6907], ["Si", 0.209, 0.7598, 0.7739], ["O", 0.0182, 0.0111, 0.6267], ["O", 0.1358, 0.515, 0.7282], ["Si", 0.8604, 0.2077, 0.6664], ["O", 0.6743, 0.7834, 0.6909], ["O", 0.1994, 0.9014, 0.7815], ["O", 0.4274, 0.8963, 0.8526], ["O", 0.6001, 0.5309, 0.8714], ["O", 0.6087, 0.9127, 0.812], ["O", 0.6752, 0.3395, 0.9667], ["Ta", 0.4958, 0.1482, 0.6599], ["O", 0.9662, 0.4856, 0.6278], ["O", 0.6968, 0.8173, 0.6302], ["Ta", 0.032, 0.16, 0.7101], ["Ta", 0.1367, 0.9856, 0.6547], ["O", 0.4644, 0.6598, 0.8541], ["O", 0.8474, 0.1693, 0.6319], ["O", 0.0114, 0.0073, 0.8023], ["O", 0.0232, 0.3232, 0.6802], ["O", 0.4976, 0.0176, 0.9645], ["O", 0.9635, 0.2425, 0.7406], ["O", 0.9319, 0.9733, 0.7239], ["O", 0.1232, 0.2546, 0.8827], ["O", 0.4857, 0.4861, 0.9665], ["Ta", 0.8041, 0.3307, 0.9388], ["O", 0.2918, 0.7453, 0.689], ["O", 0.3286, 0.1357, 0.8127], ["O", 0.5488, 0.0531, 0.6865], ["Ta", 0.1465, 0.9651, 0.8159], ["Ta", 0.7626, 0.7414, 0.6613], ["O", 0.941, 0.4848, 0.9137], ["O", 0.0086, 0.9791, 0.9647], ["Si", 0.4848, 0.2357, 0.7972], ["Ta", 0.7195, 0.8859, 0.7283], ["O", 0.639, 0.9008, 0.8821], ["O", 0.0408, 0.6247, 0.7699], ["Ta", 0.1579, 0.545, 0.6895], ["O", 0.5246, 0.4026, 0.8015], ["O", 0.568, 0.9257, 0.7292], ["Ta", 0.396, 0.2409, 0.7284], ["O", 0.4796, 0.2095, 0.7627], ["O", 0.6767, 0.1474, 0.8612], ["O", 0.2817, 0.7949, 0.9146], ["O", 0.0303, 0.7503, 0.8235], ["O", 0.7655, 0.2902, 0.671], ["O", 0.3221, 0.6365, 0.629], ["O", 0.3865, 0.2188, 0.8711], ["Ta", 0.1216, 0.6413, 0.935], ["O", 0.6079, 0.2067, 0.8103], ["O", 0.9953, 0.5677, 0.6802], ["Ta", 0.5661, 0.5594, 0.7755], ["Ta", 0.9557, 0.4085, 0.7526], ["O", 0.7811, 0.8279, 0.8388], ["Ta", 0.8296, 0.4838, 0.6559], ["Ta", 0.5169, 0.3634, 0.8935], ["O", 0.8327, 0.6633, 0.9665], ["Ta", 0.36, 0.9688, 0.9341], ["O", 0.4799, 0.5069, 0.6297], ["O", 0.7841, 0.9695, 0.7683], ["O", 0.3287, 0.1521, 0.6307], ["O", 0.2661, 0.7146, 0.8028], ["O", 0.1336, 0.1306, 0.6785], ["O", 0.7723, 0.6344, 0.7866], ["Si", 0.5581, 0.9931, 0.8758], ["O", 0.8126, 0.4, 0.7336], ["O", 0.2704, 0.639, 0.9634], ["O", 0.9771, 0.4928, 0.9653], ["O", 0.7204, 0.5556, 0.6756], ["Ta", 0.6611, 0.7401, 0.8712], ["O", 0.3063, 0.5006, 0.676], ["O", 0.8258, 0.1989, 0.9649], ["Ta", 0.1624, 0.1001, 0.8894], ["O", 0.7194, 0.8316, 0.962], ["O", 0.5083, 0.0298, 0.6294], ["O", 0.3478, 0.1974, 0.9663]]}, "definitions": "The barrier for holes is the channel's valence edge less the insulator's, and that for electrons is the insulator's conduction edge less the channel's. By our own rule, the glass's valence edge passes over one filled level for every 20 anions, which in oxides usually puts it 0.2 to 0.7 eV under the highest, and with nitrogen can put it further. Its conduction edge passes over up to as many empty levels that are spread over fewer than ten atoms.", "run_times": ["r²SCAN and HSE06 on the channel's crystal (8 atoms): 8 s on 16 vCPUs (Intel Xeon).", "melt, quench and vibrations of the glass with PET-MAD, 6 runs (102 atoms): 1,055 to 2,287 s each on 4 vCPUs (AMD EPYC, Intel Xeon).", "r²SCAN relaxation of the glass in the DFT code, 6 runs (102 atoms): 179 to 364 s each on 16 vCPUs (AMD EPYC, Intel Xeon).", "levels of the glass in the DFT code, once with HSE06 and twice with dielectric-dependent PBE0, 6 runs (102 atoms): 189 to 661 s each on 16 vCPUs (AMD EPYC, Intel Xeon).", "melt and quench of the insulator on the channel with PET-MAD, 10 runs (282 atoms): 726 to 1,433 s each on 16 vCPUs (AMD EPYC, Intel Xeon).", "r²SCAN relaxation of the stack in the DFT code, 10 runs (378 atoms): 248 to 568 s each on 16 vCPUs (AMD EPYC, Intel Xeon)."]}